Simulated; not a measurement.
{"property": "migration barrier, by several methods", "host": "CaF2", "host_structure": "fluorite-type", "defect": "interstitial O", "charge": -2, "unpaired_electrons": 0, "definition": "The highest point of the lowest path that was found on which the guest can travel without end in at least one direction, counted from the defect's lowest form (a form is a relaxed local minimum), at a fixed charge and spin. As for diffusion in equilibrium, the path needn't pass through that form, though a guest that starts there has to get out of it first. The guest may take a host atom's site while that atom stays beside it (within 3.3 Å for the lowest form, unless the path has a lower one, and about 4.7 Å on the way, or 0.3 Å more in the larger cell). It leaves out the energy to form the defect, and any trapping at others. That path is r²SCAN's, for travel in all three dimensions. A rough first look in r²SCAN tried the charges +2, 0 and −2. This one was taken as the lowest of those over part of the gap. It needn't be the stable one at a given Fermi level.", "in_every_method": "The structures are r²SCAN's, in fixed supercells on the host's r²SCAN lattice, and the other methods' values are at those. A method shares the doubts of those that it builds on. There is no zero-point, thermal or spin–orbit term, and the two functionals have no added dispersion term. The values are for supercells with no spin polarisation, and a state with opposite moments on two parts of the defect can be lower. A charged cell has a uniform background, and no correction, which would nearly cancel in a barrier.", "check_against_measurements": "Only the two functionals were set against measurements of anything like this defect. The search can miss a lower form or path, which no later method would mend, and a measured barrier can include trapping or be along a harder direction.", "methods": [{"method": "r²SCAN", "program": "dft", "how": "Plane-wave PAW DFT, on the host's r²SCAN lattice, with the supercell fixed and all atoms free. Forms were relaxed from many starts and joined by climbing-image elastic bands, in r²SCAN at 420 eV, in 81 sites with one mean-value k-point. The search then went on from its low forms and hops in 324 sites with the Γ point. In all it took 61 relaxations and 41 bands in r²SCAN. r²SCAN's barrier is from single points on the deciding structures, at 520 eV with one mean-value k-point. Those runs were made earlier, and aren't among the times below.", "known_error": "It missed 10 loosely measured barriers of interstitials, most in nitrides, by 0.43 eV on average (at worst 1.15 too low).", "doubts": ["Some of these results are doubtful; see the notes after them."], "barrier_eV": 1.5, "notes_on_the_results": {"doubts": ["In r²SCAN a form with the displaced host atom further from the guest, or the host further rearranged, lies up to 0.1 eV below the lowest compact form. It isn't the zero here, so the barrier may be too low by that much, or the defect may break up before it travels."]}}, {"method": "HSE06", "program": "dft", "how": "r²SCAN's value, plus the change from r²SCAN to HSE06 in self-consistent single points, in 81 sites at 520 eV with one mean-value k-point.", "known_error": "With its own structures it did about as well as r²SCAN on those.", "barrier_eV": 1.52}, {"method": "RPA+ on r²SCAN's orbitals", "program": "dft", "how": "r²SCAN's value, plus the change from r²SCAN to exact exchange with random-phase correlation and a local short-range correction, evaluated once on r²SCAN's orbitals. That is for the whole cell of 81 sites at 500 eV, without the cores' correlation, at the one k-point (½, ½, 0).", "known_error": "It wasn't checked on this sort of defect, and was no nearer than r²SCAN to other guests' measured barriers. Another k-point moved its change by up to 0.24 eV in a test with a small gap, and by 0.03 or less in four others.", "barrier_eV": 1.55, "each_run_with_its_scf": ["16.1 minutes on 32 vCPUs, with 21 GiB", "19.7 minutes on 32 vCPUs, with 21 GiB"]}, {"method": "RPA+ on HSE06's orbitals", "program": "dft", "how": "HSE06's value, plus the change from HSE06 to exact exchange with random-phase correlation and a local short-range correction, evaluated once on HSE06's orbitals. That is for the whole cell of 81 sites at 500 eV, without the cores' correlation, at the one k-point (½, ½, 0).", "known_error": "It wasn't checked on this sort of defect, and was no nearer than r²SCAN to other guests' measured barriers. Other k-points moved its change by up to 0.05 eV in five hops in Si and Ge.", "barrier_eV": 1.54, "each_run_with_its_scf": ["21.5 minutes on 32 vCPUs, with 30 GiB", "21.0 minutes on 32 vCPUs, with 30 GiB"]}, {"method": "CCSD(T) embedded in RPA+", "program": "dft", "how": "The value in RPA+ on HSE06's orbitals, plus the change when coupled cluster with singles, doubles and perturbative triples replaces it for a region around the defect, in the same cell and at the same k-point. It keeps about 8 to 11 virtual natural orbitals for each occupied one, with an MP2 correction for more. The rest of the crystal stays in RPA+.", "known_error": "It wasn't checked on this sort of defect, and was no nearer than r²SCAN to other guests' measured barriers. A larger region or more virtual orbitals moved it by up to 0.03 eV in five simple closed-shell hops.", "why_null": "It wasn't run, since a region of whole shells, with all the nearest neighbours of the atoms that change, would have over about 48 occupied orbitals, the limit that was set for these machines' memory.", "barrier_eV": null}], "structures": {"about": "r²SCAN's places in the smaller cell, in Å, of the atoms near the change, at the minimum and then at the saddle, where like atoms are paired by nearness. The saddle needn't lie beside the minimum, so the arrows needn't show a single hop, and an atom's periodic image may be nearer to the guest than the place that is shown.", "unit_cell_ang": [[5.439, 0.0, 0.0], [0.0, 5.439, 0.0], [0.0, 0.0, 5.439]], "supercell_ang": [[0.0, 8.158, 8.158], [8.158, 0.0, 8.158], [8.158, 8.158, 0.0]], "atoms": ["O 0.00 0.00 0.00 → -0.59 1.28 0.43", "F -1.52 -1.53 -1.52 → -1.05 -1.07 -1.12", "F -0.07 2.77 -0.08 → 0.97 3.62 0.89", "Ca -1.36 1.10 -1.36 → -1.53 1.15 -1.47", "Ca 1.24 1.23 1.23 → 1.32 1.40 1.37", "Ca -1.36 -1.36 1.10 → -1.38 -1.08 1.09", "Ca 1.10 -1.36 -1.36 → 1.19 -1.45 -1.50", "Ca -1.44 4.01 1.28 → -1.25 3.64 1.22", "Ca 1.28 4.01 -1.44 → 1.34 4.01 -1.35", "F -0.02 -2.94 -0.02 → 0.05 -2.86 0.02", "F -0.09 5.41 -0.09 → -0.18 5.42 -0.21", "F -0.02 -0.02 -2.94 → 0.01 -0.01 -3.01", "F 2.65 2.65 -0.10 → 2.85 2.57 -0.16", "F -2.92 -2.92 -2.92 → -2.79 -2.84 -2.79", "F -2.89 -2.90 0.02 → -2.81 -2.80 -0.03", "F 0.02 -2.89 -2.89 → -0.05 -2.86 -2.85", "F -2.89 0.01 -2.89 → -2.89 -0.12 -2.91", "Ca -1.45 -4.02 -1.45 → -1.40 -4.07 -1.36", "Ca -4.02 -1.45 -1.45 → -4.14 -1.45 -1.45", "Ca -1.45 -1.45 -4.02 → -1.43 -1.46 -4.16", "F -2.94 -0.02 -0.02 → -3.10 -0.03 -0.09", "F -0.10 2.65 2.65 → -0.07 2.58 2.94", "F 2.62 5.36 -0.09 → 2.69 5.41 -0.11", "F -0.09 5.36 2.62 → -0.13 5.35 2.66", "F -0.07 2.65 -2.80 → -0.09 2.68 -2.61", "F -2.80 2.65 -0.07 → -2.89 2.70 -0.14", "F 2.65 2.64 2.64 → 2.75 2.68 2.73", "F -0.08 -0.08 2.77 → -0.02 -0.15 2.73", "F 2.77 -0.08 -0.08 → 2.45 -0.12 -0.07", "F 2.63 5.36 2.63 → 2.64 5.39 2.64", "Ca 1.28 6.72 1.27 → 1.20 6.63 1.25", "Ca 3.98 3.98 1.30 → 4.00 4.02 1.28", "Ca 1.30 3.98 3.98 → 1.29 4.01 3.98"]}, "run_times": ["r²SCAN single point, in the DFT code, 2 runs (82 atoms): 10 s each on 16 vCPUs (AMD EPYC).", "HSE06 single point, in the DFT code, 2 runs (82 atoms): 44 to 45 s each on 16 vCPUs (AMD EPYC).", "RPA+ single point on r²SCAN's orbitals, in the DFT code, 2 runs (82 atoms): 964 to 1,183 s each on 32 vCPUs (AMD EPYC).", "RPA+ single point on HSE06's orbitals, in the DFT code, 2 runs (82 atoms): 1,262 to 1,292 s each on 32 vCPUs (AMD EPYC)."]}